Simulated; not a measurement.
{"formula": "Ba8PdPt2In", "space_group": "P2/m", "property": "optical response and colour of a metal", "method": {"name": "r²SCAN", "program": "dft", "known_error": "In our tests on 21 metals, its reflectance near 633 nm missed the measured one by 4 percentage points in the median, but by 19 to 28 in copper, TiN and AuAl₂, and in an earlier test by 38 in VN."}, "notes": ["The spectrum is that of independent particles, without local fields or spin–orbit coupling. The free electrons' damping isn't calculated, but taken as 0.1 eV. The transitions between bands are smeared by 0.1 eV, and their lifetimes, which would smooth peaks and dips, are left out.", "A reflectance is a flat surface's at normal incidence, and the colour is that of its mirror reflection in daylight. They and ε are means over polarisations. The film is free-standing and has that mean ε, and the sunlight is AM1.5G. The sphere is far smaller than the wavelength, and a value for a range is a mean over photon energy. The dip is the lowest clear local minimum from 390 to 750 nm, and its place is only rough.", "The lowest plasmon is taken as the first energy at which ε₁ rises through zero with an ε₂ under 2, or under 5 if that zero is sharp. The strongest peak of energy loss can lie far higher."], "values": {"unscreened_plasma_energy_of_free_electrons_eV": 1.72, "least_unscreened_plasma_energy_over_polarisations_eV": 1.5, "polarisation_of_plasmon_and_onset": "in the direction in which the crystal conducts best", "lowest_plasmon_eV": 5.97, "interband_onset_eV": null, "reflectance_percent": {"450 nm": 23, "550 nm": 55, "633 nm": 60, "650 nm": 60}, "permittivity_at_633_nm": {"ε1": -7.0, "ε2": 10}, "dip_in_reflectance": {"wavelength_nm": 430, "reflectance_percent": 20}, "interband_ε2": {"0.5 eV": 24, "0.75 eV": 25, "1 eV": 25, "1.25 eV": 20, "1.5 eV": 17, "2 eV": 9.0, "3 eV": 3.6, "5 eV": 2.8}, "plasmonic_quality_−ε1/ε2_at_633_nm": 0.69, "colour_CIELAB": {"L*": 79, "a*": -6, "b*": 32, "C*": 32}, "sunlight_absorbed_by_an_opaque_piece_percent": 49, "daylight_through_a_10_nm_film_percent": 54, "width_of_hyperbolic_range_eV": 0.0, "absorption_of_a_small_sphere_in_water_um2_per_um3": {"400 to 700 nm": 39, "700 to 1350 nm": 7.6}, "mean_interband_ε2_from_800_to_2500_nm": 23}, "structure": {"cell": {"a": 7.651, "b": 9.773, "c": 7.664, "beta": 91.74}, "sites": [["Ba", "2m", 0.3021, 0, 0.6955], ["Ba", "2n", 0.3156, 0.5, 0.6808], ["Ba", "4o", 0.2079, 0.2283, 0.2051], ["Pd", "1a", 0, 0, 0], ["Pt", "2l", 0.5, 0.2452, 0.5], ["In", "1b", 0, 0.5, 0]], "relaxed_in": "r²SCAN", "starting_structure": "a calculated one from the Alexandria database"}, "ground_state": {"method": "r²SCAN", "program": "dft", "energy_above_hull_meV_per_atom": 64, "magnetic_order": "none"}, "notes_on_the_results": {"notes": ["The free electrons' plasma energy is 1.72 eV (1.9 at 44° from c, 1.8 along b and 1.5 at 46° from a). The plasmon is given for light polarised in the direction in which the crystal conducts best. That polarisation's ε₁ first rises through zero at 0.43 eV, but with an ε₂ of 33 that is too damped to count as a plasmon. The lowest zero that is sharp, or has little loss, is the plasmon at 5.97 eV.", "Up to 8 eV, the mean ε₂ of the transitions between bands has local peaks of 6.7 at 3.7 eV and 2.3 at 6.7 eV. For light polarised in the direction in which the crystal conducts best, the ε₂ of the transitions between bands is already over 1 at 0.3 eV, the lowest energy that is looked at, so no onset is given. A clear window, in which it stays under 1 just above the plasmon, is looked for only where the plasmon lies under 5 eV.", "At 633 nm, depending on the polarisation, the reflectance runs from 55 to 64%, a contrast of 9 points.", "Between 0.5 and 5 eV, a small sphere of it in water absorbs with its most prominent peak at 2.50 eV, where its cross-section for each volume is 67 μm² per μm³ and ε is −2.2 + 2.6i for the polarisation that absorbs most. By 5 eV that cross-section has risen further, to 97. The sphere's plasmon needs ε₁ near −3.5 and a small ε₂.", "From 0.91 eV to 1.48 eV, ε₁ is negative for one polarisation and positive for another, and that is the widest of several such stretches. But to count as hyperbolic it has to be larger in size than ε₂ in both, and no such range is 0.05 eV wide. Within that stretch it comes nearest at 1.00 eV, where ε is −4.4 + 26i along b and 12 + 27i at 45° from a.", "The remaining notes are on the crystal's structure and ground state.", "The crystal's structure is within 0.1 Å of space group Cmmm."]}, "run_times": {"this_property": ["r²SCAN single point with independent-particle optics (12 atoms, 96 k-points, 48-point k-mesh for the optics, 277 bands, k·p interpolation between the k-points): 88 s on 16 vCPUs (AMD EPYC)."]}}